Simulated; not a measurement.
{"formula": "MgAl2O4", "space_group": "Pnma", "property": "point defect", "of": {"defect": "O vacancy", "site": ["O", "4c", 0.0883, 0.25, 0.5706]}, "method": {"name": "DD-RSH-CAM supercell at one k-point, with the atoms held where r²SCAN left them after a search in PBEsol, and corrected for its size", "program": "VASP 6.6.1, with our DFT code for the band gap and the permittivities, and pydefect 0.10.1 for the correction", "known_error": "Seven anion vacancies' levels were 0.2 eV from measured ones on average."}, "notes": ["The remaining notes are on the crystal's structure and ground state.", "The measured crystal that matches it was made under high pressure, and may be only metastable at normal pressure.", "A real form can lie above another if it is made at high pressure or temperature. DFT can also misrank two forms, as r²SCAN puts rutile above anatase, and hcp Co above bcc.", "The gap in r²SCAN is typically 20 to 30% too narrow, by our tests."], "caution": "Some of these results are doubtful; see the notes after them.", "values": {"host_band_gap_eV": 9.07, "stable_charges": [2, 1, 0], "further_charges_may_be_stable": true, "transition_levels": [{"charges": "+2/+1", "above_valence_band_eV": 5.63, "below_conduction_band_eV": 3.44}, {"charges": "+1/0", "above_valence_band_eV": 5.74, "below_conduction_band_eV": 3.33}]}, "structure": {"cell": {"a": 8.661, "b": 2.784, "c": 9.932}, "sites": [["Mg", "4c", 0.2451, 0.25, 0.1524], ["Al", "4c", 0.0585, 0.25, 0.3834], ["Al", "4c", 0.0868, 0.25, 0.8967], ["O", "4c", 0.0883, 0.25, 0.5706], ["O", "4c", 0.2992, 0.25, 0.8315], ["O", "4c", 0.3799, 0.25, 0.5292], ["O", "4c", 0.4638, 0.25, 0.2838]], "relaxed_in": "r²SCAN", "starting_structure": "a measured one from the Crystallography Open Database"}, "ground_state": {"method": "r²SCAN", "program": "our DFT code", "energy_above_hull_meV_per_atom": 90, "magnetic_order": "none"}, "notes_on_the_results": {"notes": ["Charges from +2 to 0 were calculated, in a supercell of 112 atoms whose images lie 10.3 Å apart. There, at one mean-value k-point, away from Γ, VASP relaxed eight defect structures with PBEsol, and then, with r²SCAN, the best at each charge that the defect held. A relaxation stops, often at its first step in the second functional, once it is predicted to gain under 4 meV more in the first or 8 meV in the second, and that gain is counted. One that runs out of steps may have up to 50 meV left. The size correction (after Kumagai and Oba) uses a static permittivity of 12 to 20 by axis. Of three sites it is on the one that is lowest at a charge of +2, by 0.82 and 1.71 eV in PBEsol. Its other charges were started only there, and on another site its levels may differ. Of the four sites that O has, only three were calculated.", "VASP then ran DD-RSH-CAM on three of the defect's structures and on the perfect cell, with the atoms held. Those are the states that were stable in r²SCAN or might become so, and the hybrid hasn't tested any other charge. The valence-band top is the perfect cell's highest level, moved by r²SCAN's step from its k-point to the true top, and the gap of 9.1 eV is DD-RSH-CAM's by our DFT code. DD-RSH-CAM's share of exact exchange falls from 100% at short range to 32% at long range, which is the inverse of the crystal's electronic permittivity, and is half way between at 0.3 Å.", "As the Fermi level rises through the gap, the defect's charge goes from +2 to +1, then 0. (+2/+1) lies 5.63 eV above the valence-band top and 3.44 eV below the conduction-band bottom. (+1/0) lies 5.74 eV above the valence-band top and 3.33 eV below the conduction-band bottom. No negative state was found to be stable in the gap.", "Counting from the valence-band top, the study from r²SCAN's energies, in HSE06's gap of 7.1 eV, has (+2/+1) at 4.24 eV; (+1/0) at 4.46 eV. That puts (+2/+1) 2.89 eV and (+1/0) 2.67 eV below HSE06's conduction-band bottom.", "At a charge of +2, its 3 nearest Al (at first 1.88 to 1.94 Å away) move about 0.2 Å outwards, and its 2 nearest Mg (at first 2.16 Å away) move about 0.25 Å outwards. At a charge of +1, with one unpaired electron, its 3 nearest Al (at first 1.88 to 1.94 Å away) move about 0.1 Å outwards, and its 2 nearest Mg (at first 2.16 Å away) move about 0.15 Å outwards. At a charge of 0, its 3 nearest Al (at first 1.88 to 1.94 Å away) move about 0.05 Å inwards, and its 2 nearest Mg (at first 2.16 Å away) move about 0.05 Å outwards.", "No run was made at a negative charge, since the search stops where PBEsol shows no level of the defect's own for more electrons, so such a state isn't ruled out.", "The charge +1 is stable by only 0.06 eV, which is within this method's error, so it may not be stable at all. In our tests on nine oxides of Zn, Cd or main-group metals, DD-RSH-CAM's gap was always wider than the measured one, by 0.7 eV on average. So this gap may be too wide, and levels may lie nearer one edge or both than is given.", "The remaining notes are on the crystal's structure and ground state.", "The crystal lies 90 meV per atom above another structure of this formula, a measured one (COD 9005807) in space group Fd-3m."]}, "run_times": {"this_property": ["Our DFT code, r²SCAN DFPT permittivity and Born charges with their ground state (28 atoms, 40 k-points, further k-points of its own for the field's response): 14 s on 16 vCPUs (AMD EPYC).", "Our DFT code, RPA@r²SCAN dielectric matrix at one q-point with its ground state (28 atoms, 3 k-points, 999 empty bands, 150 eV screening cutoff): 22 s on 16 vCPUs (AMD EPYC).", "Our DFT code, DD-RSH-CAM single point (28 atoms, 24 k-points): 47 s on 16 vCPUs (AMD EPYC).", "Our DFT code, r²SCAN single point (28 atoms, 40 k-points): 9 s on 4 vCPUs (AMD EPYC).", "Our DFT code, HSE06 single point (28 atoms, 24 k-points): 32 s on 16 vCPUs (AMD EPYC).", "Our DFT code, r²SCAN single point with band energies (28 atoms, 108 k-points, bands at 4 k-points): 39 s on 4 vCPUs (Intel Xeon).", "Our DFT code, r²SCAN DFPT Γ-point phonons, permittivity and Born charges with their ground state (28 atoms, 40 k-points, further k-points of its own for the field's response): 45 s on 16 vCPUs (AMD EPYC).", "pydefect, finite-size charge corrections, 10 runs: 2 to 3 s each on 4 vCPUs, summing to 27 s.", "Its runs, timed or not, include those on the perfect crystal, and the semilocal search for the defect's structures."]}}